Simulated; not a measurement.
{"formula": "Mn3Si", "space_group": "Pmmn", "property": "surface energy and work function", "of": {"face": "(1 0 0)", "termination": "Mn3Si, with Mn3Si at 2.16 Å beneath it as cut"}, "method": {"name": "r²SCAN on a slab", "program": "dft", "known_error": "In our r²SCAN tests on four faces of Fe and Ni, work functions were 0.25 to 1.0 eV too low, and Fe's mean surface energy matched measurement; other magnets' are untested."}, "notes": ["The slab was started in the crystal's magnetic order, and no other was tried at the face.", "The surface stress is rough: in our test on one face of a metal, it went from 0.8 to 1.9 N/m with the mesh and the thickness.", "The moments are sizes, for each element's outermost atoms, however deep those lie. Each is within a sphere whose radius is about 0.4 of its atom's shortest bond, so a change in that bond at the face changes the value by that alone.", "The cut breaks 26.0 Mn–Mn (2.59 to 2.70 Å) and 26.0 Mn–Si (2.59 to 2.70 Å) bonds per nm², for the two new faces together.", "The slab is bare and stoichiometric. A learned potential (PET-OMat) chose its cut and starting positions, from which r²SCAN relaxed it. A reconstruction may have been missed, and no other thickness was tried.", "The remaining notes are on the crystal's structure and ground state.", "r²SCAN can give a metal moments that are too large, or that the real one lacks, and can choose the wrong order.", "r²SCAN's large moments on Mn made several metals' volumes over 5% too large in our tests."], "caution": "The crystal's structure or ground state is in some doubt; see the notes after the results.", "values": {"surface_energy_J_per_m2": 1.62, "work_function_eV": 4.46, "tensile_surface_stress_averaged_over_directions_N_per_m": 0.4, "outer_atoms_move_out_from_slab_middle_A": {"Mn": {"least": -0.01, "greatest": 0.15}, "Si": 0.03}, "moment_within_spheres_of_topmost_atoms_μB": {"Mn": 3.58}, "their_moment_within_spheres_in_the_crystal_μB": {"Mn": {"least": 2.76, "greatest": 3.38}}}, "structure": {"origin_choice": 2, "cell": {"a": 4.318, "b": 5.18, "c": 4.457}, "sites": [["Mn", "2a", 0.25, 0.25, 0.1704], ["Mn", "4e", 0.25, -0.0031, 0.6818], ["Si", "2b", 0.25, 0.75, 0.1915]], "relaxed_in": "r²SCAN", "starting_structure": "a calculated one from the Alexandria database", "slab": {"atoms": 24, "thickness_A": 13.0, "surface_cell": {"a": 4.46, "b": 5.18, "gamma": 90.0}}}, "ground_state": {"method": "r²SCAN", "program": "dft", "energy_above_hull_meV_per_atom": 53, "magnetic_order": "ferrimagnetic"}, "notes_on_the_results": {"notes": ["The remaining notes are on the crystal's structure and ground state.", "The crystal lies 53 meV per atom above another structure of this formula, one from our own calculations in space group I4/mmm."]}, "run_times": {"this_property": ["The learned potential PET-OMat, first guess at the structure, which DFT may not use (8 atoms): 10 s on 4 vCPUs (AMD EPYC).", "The learned potential PET-OMat, screening and relaxations of candidate slabs, 3 runs (at most 96 atoms): from 33 s (1 face) to 2.6 min (13 faces) on 16 vCPUs, summing to 3.9 min.", "r²SCAN relaxation in a fixed cell, 6 runs (spin-polarised, cell with vacuum): from 34 s (24 atoms, 63 k-points, 4 steps) to 2.2 min (32 atoms, 45 k-points, 7 steps) on 16 vCPUs (Intel Xeon), summing to 7.6 min.", "r²SCAN single point, 10 runs (spin-polarised): from 26 s (8 atoms, 2,288 k-points) to 1.7 min (24 atoms, 143 k-points, cell with vacuum) on 16 vCPUs (Intel Xeon), summing to 11 min.", "Together these used 5.9 vCPU-hours.", "These runs were for 6 cuts of its faces together."]}}